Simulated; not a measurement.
{"formula": "LiBr", "space_group": "Fm-3m", "property": "a first look at the mean thermal expansion and, from orthorhombic up, each axis's", "method": {"name": "quasi-harmonic phonons in a learned potential, starting from the crystal as relaxed in r²SCAN", "program": "the learned potential PET-MAD", "settings": {"potential": "PET-MAD"}, "run_in": "PET-MAD", "by_quantity": ["bulk modulus: PET-MAD, Reuss's bound at 300 K, on a structure that the potential relaxed and DFT didn't", "Grüneisen parameter, linear thermal expansion: PET-MAD, quasi-harmonic to first order, on a structure that the potential relaxed and DFT didn't, at 300 K", "heat capacity: PET-MAD, quasi-harmonic to first order, at constant pressure, on a structure that the potential relaxed and DFT didn't, at 300 K"], "in_general": "The potential, not DFT, relaxes the crystal, whose phonons are calculated with it pulled and pushed. Grüneisen's relation gives the expansion, at the volume of 0 K. A potential's phonons can change erratically with strain. Which axis expands most is often wrong. The potential gives the forces and stresses. Our own scripts relax the crystal and take its compliance and force constants by finite differences, phonopy interpolates those, and the scripts sum over the modes.", "caveats": ["This first-order formula was chosen here over the full quasi-harmonic one because it matched measured expansions better, and this crystal may have been among those compared."]}, "structure": {"cell": {"a": 5.481}, "sites": [["Li", "4a", 0, 0, 0], ["Br", "4b", 0.5, 0.5, 0.5]], "relaxed_in": "r²SCAN", "starting_structure": "a measured one from the Crystallography Open Database"}, "values": {"mean_linear_thermal_expansion_at_300_K_by_a_learned_potential_in_10⁻⁶/K": 45.8, "mean_linear_thermal_expansion_from_300_to_1000_K_by_a_learned_potential_in_10⁻⁶/K": null, "mean_Grüneisen_parameter_at_300_K_by_a_learned_potential": 1.93, "thermal_pressure_coefficient_at_300_K_by_a_learned_potential_in_MPa/K": 3.67, "Reuss_bulk_modulus_at_300_K_by_a_learned_potential_in_GPa": "24.3 (and 27.9 at 0 K without vibrations)", "heat_capacity_at_constant_pressure_at_300_K_by_a_learned_potential_in_J/(K·mol_of_atoms)": 25.7, "thermal_expansion_along_a_at_300_K_by_a_learned_potential_in_10⁻⁶/K": 45.8, "thermal_expansion_along_b_at_300_K_by_a_learned_potential_in_10⁻⁶/K": 45.8, "thermal_expansion_along_c_at_300_K_by_a_learned_potential_in_10⁻⁶/K": 45.8}, "notes_on_the_results": {"notes": ["Thermal expansion, quasi-harmonic to first order, in the learned potential PET-MAD, which learned r²SCAN. The potential itself relaxed the crystal, to 20.45 Å³ per atom, and every value here is for that structure, which DFT didn't relax. The phonons are on a dense mesh, with the crystal pulled and pushed a little. It leaves out electrons, spins, defects, melting and other changes of phase, and any anharmonicity beyond the modes' shift with strain.", "At 300 K the mean linear coefficient is 45.8 × 10⁻⁶/K. The mean coefficient is 33.3 at 100 K, 43.3 at 200 K and 46.7 at 400 K. By 500 K its mean length has changed by over 1.7%, beyond which this first-order theory isn't trusted. At face value, and if the crystal stays solid, it gives an average of 47.3 from 300 to 1000 K, which isn't counted as a result. The modes and the stiffness are kept as at 0 K, so a real crystal's coefficient usually rises further when hot.", "At 300 K the coefficient is the mean Grüneisen parameter, 1.93, times the heat capacity, 1.90 J/(K cm³), over three times the bulk modulus, 26.7 GPa by Reuss's bound, all at the volume that zero-point motion gives at 0 K. The first two multiply to the thermal pressure coefficient, by which the pressure rises at fixed volume: 3.67 MPa/K.", "The lower half of the modes, at 85 cm⁻¹ on average and with 97% of their kinetic energy on Br, have a Grüneisen parameter of 1.36, and add 16.7 × 10⁻⁶/K to the mean coefficient. For the upper half (204 cm⁻¹, 97% on Li) those are 2.54 and 29.1.", "Zero-point motion changes the static crystal's volume by +1.50%, and warming to 300 K by a further +3.05%. That takes the bulk modulus from the static crystal's 27.9 GPa to 24.3. The heat capacity at 300 K is 23.8 J/(K·mol of atoms) at constant volume, and 25.7 at constant pressure."]}, "run_times": {"this_calculation": ["The learned potential PET-MAD, relaxation (2 atoms): 12 s on 4 vCPUs (AMD EPYC).", "The learned potential PET-MAD, relaxation, and quasi-harmonic phonons in supercells (2-atom unit cell): 29 s on 4 vCPUs (Intel Xeon).", "Together these used 2.7 vCPU-minutes."]}}